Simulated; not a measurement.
{"formula": "TaPt8", "space_group": "I4/mmm", "property": "electric field gradients and quadrupole couplings", "method": {"name": "r²SCAN", "program": "dft", "known_error": "These runs use's own PAW data, which differ from the ground state's."}, "notes": ["The gradients are for atoms at rest. Vzz is the tensor's principal value of largest size. A coupling is the size of eQVzz/h, for the isotope's tabulated quadrupole moment Q (Stone, IAEA, INDC(NDS)-0833, 2021). A site's number counts its element's sites in the structure's order.", "Spin–orbit coupling is left out, which can move the gradients at and beside Ta and Pt. In our tests it moved some heavy elements' by next to nothing, and Bi's in Bi₂Se₃ by over half."], "caution": "Some of these results are doubtful; see the notes after them.", "structure": {"cell": {"a": 8.404, "c": 3.928}, "sites": [["Ta", "2a", 0, 0, 0], ["Pt", "8h", 0.3379, 0.3379, 0], ["Pt", "8i", 0.3297, 0, 0]], "relaxed_in": "r²SCAN", "starting_structure": "a calculated one, made by putting other elements into a structure from the Materials Project or the Crystallography Open Database and relaxing it with the learned potential PET-OMat"}, "values": {"sites": {"Ta": {"Vzz_1e21_V_per_m2": -2.5, "asymmetry": 0.0, "isotope": "181Ta", "quadrupole_coupling_size_MHz": 191, "highest_NQR_line_MHz": 41.0}, "Pt1": {"Vzz_1e21_V_per_m2": -6.57, "asymmetry": 0.18, "Vzz_axis": "at right angles to c"}, "Pt2": {"Vzz_1e21_V_per_m2": 4.4, "asymmetry": 0.15, "Vzz_axis": "at right angles to c (along its bonds to Pt and Ta)"}}}, "ground_state": {"method": "r²SCAN", "program": "dft", "energy_above_hull_meV_per_atom": 0, "magnetic_order": "none"}, "notes_on_the_results": {"notes": ["By Löwdin's projections in the DFT code, Pt1's d orbitals hold 8.95 electrons, and dxy + dx²−y² − (dxz + dyz)/2 − dz² is −0.01, with z along the axis of Vzz; Pt2's d orbitals hold 8.96 electrons, and dxy + dx²−y² − (dxz + dyz)/2 − dz² is +0.03, with z along the axis of Vzz. These counts move charge from anions to cations, so they compare only between sites with like neighbours, and to about 0.03 electron. A positive imbalance makes Vzz more positive, but uneven p orbitals, which aren't counted, often outweigh it.", "The gradient at Pt1 and Pt2 is what is left of large parts that cancel.", "At Ta, a coarser mesh of k-points may change the gradient by up to a quarter, or by 0.04 × 10²¹ V/m² where it is small.", "We haven't compared a gradient at Pt1 and Pt2 with measurement, so the known error doesn't cover it."]}, "run_times": {"this_property": ["r²SCAN single point with electric field gradients (9 atoms, 3,000 k-points): 1.9 min on 4 vCPUs (Intel Xeon).", "r²SCAN single point with electric field gradients on a coarser k-mesh as a check (9 atoms, 1,440 k-points): 1.9 min on 4 vCPUs (Intel Xeon).", "r²SCAN single point (9 atoms, 648 k-points): 22 s on 4 vCPUs (AMD EPYC).", "Together these used 16 vCPU-minutes."]}}